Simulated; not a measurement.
{"formula": "La4N", "space_group": "Pm-3m", "property": "Bader charges", "method": {"name": "r²SCAN+rVV10, with Bader's analysis of the density", "program": "our DFT code", "known_error": "In our tests on over 100 crystals, our DFT code's and VASP's mean charges of an element differed by 0.01 e in the median, and by about 0.3 e at most, in perchlorates, where our DFT code's match a calculation with all the electrons."}, "notes": ["Sites are numbered by element in the order of the structure's list, and are given only where an element's atoms differ by 0.05 e or more.", "A Bader charge is not an oxidation state: in a salt it's usually smaller, and in an alloy it also counts how the atoms share the space.", "Our own script averages the atoms' charges, and gives any maximum of the density on a bond between two like atoms of a non-metal or metalloid to those atoms."], "caution": "Some of these results are doubtful; see the notes after them.", "values": {"mean_charges_e": null}, "structure": {"cell": {"a": 5.221}, "sites": [["La", "1a", 0, 0, 0], ["La", "3c", 0, 0.5, 0.5], ["N", "1b", 0.5, 0.5, 0.5]], "relaxed_in": "r²SCAN+rVV10", "starting_structure": "a calculated one from the Alexandria database"}, "ground_state": {"method": "r²SCAN+rVV10", "program": "our DFT code", "energy_above_hull_meV_per_atom": 79, "magnetic_order": "antiferromagnetic", "kind_of_order_is_decided_in_this_method": false}, "notes_on_the_results": {"notes": ["A run for this analysis departs from the ground state's: a moment differs by 0.25 μB. So one of the two isn't converged, or they are in different states. For that reason its figures, which follow, don't count as the crystal's values.", "Bader charges, in e, as each element's mean: La +0.46 and N −1.83.", "Where an element's atoms differ, their charges by site are: La1 −0.19 and La2 +0.67.", "The atoms' regions have mean volumes, in Å³, of: La 31.6 and N 15.7.", "The remaining notes are on the crystal's structure and ground state.", "The magnetic order is undecided, since the lowest states are too close to rank with confidence. DFT often gives a metal weak moments that the real one lacks, so this one's may not be real.", "In its magnetic order, a distortion shifts atoms by up to 0.02 Å, which is averaged out in the structure that is given."]}, "run_times": {"this_property": ["Our DFT code, r²SCAN+rVV10 single point with Bader charges, 2 runs (20 atoms, 256 k-points, spin-polarised): 1.7 to 1.9 min each on 16 vCPUs (AMD EPYC)."]}}